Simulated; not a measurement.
{"formula": "SrTa2O6", "space_group": "Pnma", "property": "band gap", "method": {"name": "HSE06, without phonons or spin–orbit coupling, but for the values that name the coupling", "program": "dft", "known_error": "In our tests on 35 oxides of early transition metals to which it gave over 4 eV, HSE06's gap was always wider than the measured one, mostly an edge of absorption, by 1.0 eV on average."}, "notes": ["The change that spin–orbit coupling makes to the gap is from HSE06 made self-consistent with it."], "values": {"band_gap_eV": 4.86, "gap_type": "direct", "valence_top_at": "Γ", "conduction_bottom_at": "Γ", "least_direct_gap_eV": 4.86, "band_gap_with_spin_orbit_eV": 4.84, "least_direct_gap_with_spin_orbit_eV": 4.84}, "measured": ["Measured: band gap 4.4 eV (powder, diffuse-reflection absorption spectroscopy).", "Measured: band gap 4.4 eV (orthorhombic)."], "structure": {"cell": {"a": 11.044, "b": 7.639, "c": 5.625}, "sites": [["Sr", "4c", 0.0395, 0.25, 0.0378], ["Ta", "8d", 0.1425, 0.5043, 0.5355], ["O", "4c", 0.1459, 0.25, 0.4699], ["O", "4c", 0.3702, 0.25, 0.1384], ["O", "8d", 0.0242, 0.5336, 0.2819], ["O", "8d", 0.2135, 0.0488, 0.859]], "relaxed_in": "r²SCAN", "starting_structure": "a measured one from the Crystallography Open Database"}, "ground_state": {"method": "r²SCAN", "program": "dft", "energy_above_hull_meV_per_atom": 0, "band_gap_eV": 3.82, "band_gap_with_spin_orbit_eV": 3.8, "magnetic_order": "none"}, "run_times": {"this_property": ["HSE06 single point, 2 runs (36 atoms): 1.8 min (12 k-points) and 2.3 min (18 k-points) on 16 vCPUs.", "HSE06+SOC single point (36 atoms, 12 k-points): 18 min on 32 vCPUs (Intel Xeon).", "Together these used 11 vCPU-hours."]}}